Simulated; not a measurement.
{"step": "SiCl4* → SiCl3* + Cl*", "covered_by": "Ni*, 24 in the cell, or 22.9 a nm²", "face": "δ-Ni₂Si(100)", "about": "Part of a network of reactions for the thermal atomic layer deposition of Ni2Si on itself. The slab was cut from the crystal at rev-vdW-DF2's lattice (a = 5.016, b = 3.715, c = 7.040 Å), and is 6.9 Å thick, with its lowest 44% of atoms held and Ni outermost. In rev-vdW-DF2 it had the lowest surface energy, by only 1 to 3%, of 57 endings of 9 low-index faces that aren't polar, each in its smallest cell, at chemical potentials midway between those of the film's equilibria with its two neighbouring solids. In rev-vdW-DF2's tests of this slab with Cl, CO and an adatom, a finer k-mesh than the energies' moved an energy of adsorption by up to 0.007 eV (0.5%), a wider cell (where the site was the same) by 0.009 eV (0.7%), and more held layers by 0.07 eV (5.0%), where the percentages are of those energies' mean size. The film is taken to be this form of the crystal, though it may grow in another, or be amorphous.", "method": "Plane-wave PAW DFT in our DFT code. rev-vdW-DF2 made the structures and vibrations, from starts that learned potentials proposed, and r²SCAN+rVV10, optB88-vdW and RPBE are single points on those structures. optB88-vdW is close kin to rev-vdW-DF2, so their agreement shows little. RPBE has no dispersion, so it binds large fragments too weakly, to the slab and to each other. A star marks what is adsorbed. Energies are electronic, with no zero-point energy unless they say so. PET-MAD ran with D3 dispersion. The slab is Ni48Si24, with its lowest 32 atoms held, in a cell of 1.05 nm² by 27.5 Å, with a dipole correction. Its k-mesh is 2×2 shifted for structures and 3×3 for energies, which are extrapolated from a Gaussian smearing of 0.2 eV. Each energy had a search for lower electronic states. rev-vdW-DF2's also tested for a magnet, and the other methods have spin only where it found one. In a bond or a structure the slab's atoms are marked (s) and the layer's (l), and z is from the slab's highest atom under the layer alone. Atoms count as bonded within 1.22 times the sum of their covalent radii plus 0.1 Å, and hollows of different stacking aren't told apart. Wavenumbers are with the slab held still, so by the reduced mass the stretch of a bond to one of its atoms is too low, by up to about half where that atom is much the lighter. The layer is held still too, so the stretch of a heavy atom's bond to one of its light atoms can be several times too low. The layer serves as the surface. Its atoms stay near their places in the lowest arrangement found in which all touch the slab, and none of the slab's moves by over about 1.8 Å. Each energy is taken against that layer alone. Whatever the equation names is added to the whole layer. Whether such a layer would form, or last at a process's temperature, isn't tested here. Each reactant and product is at its lowest found, in a cell of its own with the whole layer. But SiCl4* was sought by landing the free molecule, so a lower form may lie behind a barrier. A path may pass through such a form, and the values still count from the given one.", "the_layer_alone_in_rev-vdW-DF2": {"copies_by_their_bonds": {"Ni to 1 Ni": 8, "Ni to 3 Ni and 2 Si": 4, "Ni to 3 Ni": 4, "Ni to 1 Ni and 1 Si": 4, "Ni to 4 Ni and 1 Si": 4}, "contacts_of_bonding_length_between_copies": {"Ni–Ni": 72}}, "search": "The learned potential PET-MAD began 18 scans and 40 guesses with the bonds half made, and refined the lowest. DFT tried 2 of its lowest paths, and a lower one may exist. Moves between sites are taken to be faster than the step.", "known_errors": ["Against 15 barriers of small molecules on Ru, Rh, Ir and NiAl, derived from measurements (three are those of functionals that match molecular beams, one of them RPBE), the mean absolute error was 0.41 eV (46% of the mean size) in rev-vdW-DF2, 0.50 (55%) in r²SCAN+rVV10, 0.35 (39%) in optB88-vdW and 0.16 (18%) in RPBE. On average rev-vdW-DF2 put the 7 from the gas 0.56 eV (77%) too low, the 5 splittings on the surface 0.29 eV (31%) too low and the 3 recombinations 0.28 eV (22%) too high. In rev-vdW-DF2, 29 differences between them of over 0.2 eV (0.87 on average) were 58% off, and 86% had the right sign. So rev-vdW-DF2 missed our pass mark (0.2 eV and 25%, with differences under 50% off and 85% right in sign). RPBE met it. Trends between faces are barely tested. No measured case had a halogen, a precursor or a large ligand, or was on Mo or a silicide.", "That check is of clean faces. Among spectators only two values were checked, water's binding among O on Ru and CO's barrier to burning among O on Rh (with 0.44 of a layer, against the measured 0.5), and the mean absolute error was 0.18 eV (20% of the mean size) in rev-vdW-DF2, 0.33 (37%) in r²SCAN+rVV10, 0.18 (21%) in optB88-vdW and 0.27 (30%) in RPBE. These are too few for a pass.", "A lower arrangement may exist. A fragment that is no step's reactant has seldom had such a start.", "Of 161 random states and tops on covered faces, a search twice as long from another seed found one lower by over 0.1 eV for 29 (18%), by 1.12 eV at most, and only a higher one for 25. It found one for 1 of the 2 that had none.", "In 14 random cases with no spin in the narrower cells, VASP's r²SCAN+rVV10 gave the saddles' heights over their two ends within 0.008 eV of this program's on average (1.0% of their mean size), and 0.04 eV at worst."], "outcome": "The top is a saddle that was converged on DFT's forces, with a negative curvature along its mode. DFT relaxations from its two sides gave the structures before and after it. Those could stop at 0.05 eV/Å, so either may be a shelf and no true minimum. The saddle's mode hardly changes the reacting Cl–Si distance, so it's mainly another motion, such as a turn, a slide or an approach to the slab.", "top_above_the_reactants_eV": {"covered": {"rev-vdW-DF2": 0.08, "r²SCAN+rVV10": 0.14, "optB88-vdW": 0.1, "RPBE": 0.26, "range": "0.18 eV, 124% of their mean size (0.06 eV without RPBE)"}, "clean": {"rev-vdW-DF2": 0.4, "r²SCAN+rVV10": 0.45, "optB88-vdW": 0.44, "RPBE": 0.5}}, "top_above_the_free_molecule_eV": {"covered": {"rev-vdW-DF2": -0.83, "r²SCAN+rVV10": -0.95, "optB88-vdW": -0.89, "RPBE": 0.4, "range": "1.35 eV, 176% of their mean size (0.12 eV without RPBE)", "signs": "differ, but only by RPBE's"}, "clean": {"rev-vdW-DF2": -0.55, "r²SCAN+rVV10": -0.7, "optB88-vdW": -0.55, "RPBE": 0.59}}, "rise_of_the_top_from_the_clean_face_eV": {"rev-vdW-DF2": -0.29, "r²SCAN+rVV10": -0.25, "optB88-vdW": -0.34, "RPBE": -0.19, "range": "0.15 eV, 56% of their mean size (0.09 eV without RPBE)", "signs": "agree"}, "rates": {"about": "By transition-state theory, at kT/h over the highest in free energy of the top and the two sides, with no tunnelling, diffusion or count of equivalent paths. Where two fragments meet, a constant is per site, and is to be multiplied by both coverages. The adsorbate's atoms vibrate harmonically on a rigid slab, with imaginary modes and those under 50 cm⁻¹ raised to that, which understates the entropy of what is loosely bound. They leave out the layer's own vibrations and the entropy of its arrangements. The products apart have no energy here, so no rise to them is counted.", "°C": [200, 300, 400], "forward": {"rev-vdW-DF2_zero_point_change_to_the_top_eV": -0.02, "rev-vdW-DF2_prefactor_over_the_top_at_300_°C_per_s": "2.0e+12", "log10_rate_constant_per_s": {"rev-vdW-DF2": [11.6, 11.7, 11.8], "r²SCAN+rVV10": [11.0, 11.2, 11.4], "optB88-vdW": [11.3, 11.5, 11.7], "RPBE": [9.6, 10.1, 10.5], "range": [2.0, 1.6, 1.3], "range_without_RPBE": [0.6, 0.5, 0.4]}}, "from_the_gas": {"about": "Of an ideal gas that is trapped at every collision, and then either leaves or takes this step, on 15 sites a nm².", "collisions_per_site_and_s_at_10_Pa": [6200.0, 5600.0, 5200.0], "log10_chance_per_collision": {"rev-vdW-DF2": [0.0, 0.0, 0.0], "r²SCAN+rVV10": [0.0, 0.0, 0.0], "optB88-vdW": [0.0, 0.0, 0.0], "RPBE": [-8.5, -7.6, -6.9], "range": [8.5, 7.6, 6.9], "range_without_RPBE": [0.0, 0.0, 0.0]}}}, "in_rev-vdW-DF2": {"apart": {"SiCl4*": "Cl to 1 Ni (×2)", "Cl*": "Cl to 2 Ni"}, "along_the_path": {"before": {"eV_against_the_top_on_the_structures_mesh": -0.03, "parting_Cl1–Si2_Å": 2.06, "bonded": "Cl to 1 Ni (×3)"}, "top": {"eV_against_the_top_on_the_structures_mesh": 0.0, "parting_Cl1–Si2_Å": 2.08, "bonded": "Cl to 1 Ni (×3)"}, "after": {"eV_against_the_top_on_the_structures_mesh": -2.21, "parting_Cl1–Si2_Å": 3.77, "bonded": "Cl to 2 Ni (×2); Si to 5 Ni; Cl to 1 Ni"}}, "at_the_top": {"bonds_to_the_slab_Å": {"Cl1–Ni(l)": [2.31], "Cl3–Ni(l)": [2.28], "Cl4–Ni(l)": [2.3]}, "own_bonds_Å": {"Cl1–Si2": 2.08, "Si2–Cl3": 2.1, "Si2–Cl4": 2.07, "Si2–Cl5": 2.05}, "bader_charge_e": -0.09, "bader_charges_e": {"Cl1": -0.69, "Si2": 2.7, "Cl3": -0.69, "Cl4": -0.7, "Cl5": -0.71}, "work_function_eV": {"the_layer_alone": 4.95, "with_it": 4.38}, "moment_of_the_cell_μB": {"the_layer_alone": 10.81, "with_it": 9.81}, "wavenumbers_cm-1": "62i 38 41 52 76 87 144 158 174 197 207 313 501 521 535", "structure_Å": "Cl1 0.00 0.00 4.21; Si2 -1.67 -0.98 4.99; Cl3 -3.52 -0.07 4.58; Cl4 -1.64 -3.01 4.62; Cl5 -1.50 -0.78 7.02; Ni(l) 0.15 -0.65 2.00; Ni(l) -4.11 0.12 2.38; Ni(l) -1.56 -2.42 2.40"}}, "notes": ["SiCl4* is taken as it lands from the gas, with no full bond from its Si to the slab. A form with one may be much lower, and may be the one in which it lands on another face.", "On the clean face, the saddle's mode hardly changes the reacting Si–Cl distance, so it's mainly another motion, such as a turn, a slide or an approach to the slab.", "Past the top further bonds part, to give SiCl2* + 2 Cl*, so the path doesn't end at the equation's products.", "In RPBE the reactant lies above the free molecule at this structure, so barriers and rates from that state mean little there."], "doubts": ["Some of these results are doubtful; see the notes after them."], "notes_on_the_results": {"doubts": ["SiCl4* has a moment in r²SCAN+rVV10 that differs from rev-vdW-DF2's by over 2 μB, so that energy may include the slab's own magnetism.", "Cl* has a moment in r²SCAN+rVV10 that differs from rev-vdW-DF2's by over 2 μB, so that energy may include the slab's own magnetism.", "The top has a moment in r²SCAN+rVV10 that differs from rev-vdW-DF2's by over 2 μB, so that energy may include the slab's own magnetism.", "The layer alone has a moment in r²SCAN+rVV10 that differs from rev-vdW-DF2's by over 2 μB, so that energy may include the slab's own magnetism."]}, "run_times": ["a search for a fragment's layers with the learned potential PET-MAD (97 atoms): 2,556 s on 16 vCPUs (AMD EPYC).", "anneals by molecular dynamics, and relaxations with a learned potential, and not DFT (96 atoms): 114 s on one shared H100.", "relaxations with a learned potential, and not DFT (96 atoms): 1 s on one shared H100.", "rev-vdW-DF2 relaxation of a slab in our DFT code, 4 runs (96 atoms): 242 to 462 s each on 16 vCPUs (AMD EPYC).", "rev-vdW-DF2 single point on a slab in our DFT code, with a search for lower electronic states, 3 runs (96 atoms): 281 to 377 s each on 16 vCPUs (AMD EPYC, Intel Xeon).", "a search for a fragment's poses with the learned potential PET-MAD (101 atoms): 746 s on 16 vCPUs (AMD EPYC).", "a search for a step's saddles with the learned potential PET-MAD (101 atoms): 1,646 s on 16 vCPUs (AMD EPYC).", "rev-vdW-DF2 search for a saddle and its ends in our DFT code, with the learned potential PET-MAD choosing the steps (101 atoms): 7,219 s on 16 vCPUs (Intel Xeon).", "r²SCAN+rVV10 single point on a slab in our DFT code, with a search for lower electronic states (96 atoms): 3,176 s on 16 vCPUs (Intel Xeon).", "optB88-vdW single point on a slab in our DFT code, with a search for lower electronic states (96 atoms): 814 s on 16 vCPUs (Intel Xeon).", "RPBE single point on a slab in our DFT code, with a search for lower electronic states (96 atoms): 301 s on 16 vCPUs (Intel Xeon).", "rev-vdW-DF2 single point on a slab in our DFT code, with a search for lower electronic states (101 atoms): 190 s on 32 vCPUs (AMD EPYC).", "r²SCAN+rVV10 single point on a slab in our DFT code, with a search for lower electronic states (101 atoms): 1,103 s on 32 vCPUs (AMD EPYC).", "optB88-vdW single point on a slab in our DFT code, with a search for lower electronic states (101 atoms): 160 s on 32 vCPUs (AMD EPYC).", "RPBE single point on a slab in our DFT code, with a search for lower electronic states (101 atoms): 133 s on 32 vCPUs (AMD EPYC).", "rev-vdW-DF2 force constants of an adsorbate by finite differences in our DFT code (101 atoms): 1,576 s on 16 vCPUs (Intel Xeon)."]}